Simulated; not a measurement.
{"series": "Hf(Cp)* (Cp is cyclopentadienyl, C5H5), on the clean faces of conductors", "what_changes": "the face", "about": "These values are gathered from the members' own records, and the series may have further members that aren't given here. A pair of members is compared in the methods that have both. The methods disagree on it if two put it in opposite orders, each by more than any stated margin, and it's otherwise too close to tell if one is within that margin. Signs are counted likewise. A percentage is null where the mean size is within the margin. Agreement between methods doesn't show that they're right.", "quantities": [{"quantity": "the energy of Hf(solid) + 5 CH4(g) → Hf(Cp)* + 7.5 H2(g), in eV", "methods_and_checks": ["Plane-wave PAW DFT. rev-vdW-DF2 made the structures and vibrations, from starts that learned potentials proposed, and r²SCAN+rVV10, optB88-vdW and RPBE are single points on those structures. optB88-vdW is close kin to rev-vdW-DF2, so their agreement shows little, and RPBE has no dispersion, so it binds large fragments too weakly. A star marks what is adsorbed. Each fragment is alone in its cell on a clean face, where a film that grows is crowded and rough. Energies are electronic, with no zero-point energy unless they say so. Against 9 binding energies of H, O and small molecules on Ru, Rh and Ir, derived from measurements, the mean absolute error was 0.33 eV (29% of the mean size) in rev-vdW-DF2, 0.49 (43%) in r²SCAN+rVV10, 0.33 (29%) in optB88-vdW and 0.29 (25%) in RPBE. In rev-vdW-DF2, all of them were too strong. RPBE's error is mostly that of NH₃ and two alkanes, which it binds too weakly or not at all. In rev-vdW-DF2, 7 differences between them of over 0.2 eV (0.61 on average) were 25% off, and 100% had the right sign. So rev-vdW-DF2 missed our pass mark (0.2 eV and 25%, with differences under 50% off and 85% right in sign). Trends between faces are barely tested. No measured case had a halogen, a precursor or a large ligand, or was on Mo or a compound. In all 26 whole reactions that were checked against tabulated enthalpies (of metal halides, carbonyls and RuO₄), all four methods put the way from the gaseous precursor to the film too far uphill, by a mean 1.6 to 1.9 eV a molecule (47% to 57% of the mean size). Their spread doesn't show this error, and how it's shared among the steps is unknown."], "members": [{"member": "HfN(100)", "rev-vdW-DF2": 5.23, "r²SCAN+rVV10": 5.63, "optB88-vdW": 5.06, "RPBE": 6.31}, {"member": "HfSi(210)", "rev-vdW-DF2": 4.38, "r²SCAN+rVV10": 5.02, "optB88-vdW": 4.39, "RPBE": 5.71}], "agreement": {"margin": 0.05, "all methods but RPBE": {"on_each_member's_sign": {"agree": 2, "disagree": 0}, "on_each_pair's_order": {"agree": 1, "disagree": 0}}, "all methods": {"on_each_member's_sign": {"agree": 2, "disagree": 0}, "on_each_pair's_order": {"agree": 1, "disagree": 0}}, "r²SCAN+rVV10 against rev-vdW-DF2": {"on_each_member's_sign": {"agree": 2, "disagree": 0}, "on_each_pair's_order": {"agree": 1, "disagree": 0}, "mean_difference": 0.52, "mean_absolute_difference_as_percent_of_the_mean_size": 10.8, "mean_absolute_difference_in_changes_between_members_as_percent_of_their_mean_size": 28.2}, "optB88-vdW against rev-vdW-DF2": {"on_each_member's_sign": {"agree": 2, "disagree": 0}, "on_each_pair's_order": {"agree": 1, "disagree": 0}, "mean_difference": -0.08, "mean_absolute_difference_as_percent_of_the_mean_size": 1.9, "mean_absolute_difference_in_changes_between_members_as_percent_of_their_mean_size": 21.2}, "RPBE against rev-vdW-DF2": {"on_each_member's_sign": {"agree": 2, "disagree": 0}, "on_each_pair's_order": {"agree": 1, "disagree": 0}, "mean_difference": 1.2, "mean_absolute_difference_as_percent_of_the_mean_size": 25.1, "mean_absolute_difference_in_changes_between_members_as_percent_of_their_mean_size": 29.4}}}]}